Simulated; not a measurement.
{"formula": "CaMg3SiN4", "space_group": "I4_1/a", "property": "point defect", "of": {"defect": "Al on Mg's site", "site": ["Mg", "16f", 0.0294, 0.094, 0.5612]}, "method": {"name": "DD-RSH-CAM supercell at one k-point, with the atoms held where r²SCAN left them after a search in PBEsol, and corrected for its size", "program": "VASP 6.6.1, with our DFT code for the band gap and the permittivities, and pydefect 0.10.1 for the correction", "known_error": "Seventeen donors' levels were 0.19 eV from measured ones on average, but the six deeper than 0.1 eV were 0.4 off and the worst 1.7."}, "notes": ["Only the nearest neighbours are listed, so longer bonds may be left out.", "The remaining notes are on the crystal's structure and ground state.", "The gap in r²SCAN is typically 20 to 30% too narrow, by our tests."], "caution": "Some of these results are doubtful; see the notes after them.", "structure": {"origin_choice": 2, "cell": {"a": 11.376, "c": 13.413}, "sites": [["Ca", "16f", 0.2255, 0.0148, 0.4037], ["Mg", "16f", 0.0067, 0.3841, 0.3221], ["Mg", "16f", 0.0155, 0.0886, 0.0605], ["Mg", "16f", 0.0294, 0.094, 0.5612], ["Si", "16f", 0.0399, 0.0693, 0.8032], ["N", "16f", 0.0398, 0.3992, 0.9137], ["N", "16f", 0.0539, 0.4289, 0.699], ["N", "16f", 0.0877, 0.4226, 0.1843], ["N", "16f", 0.0992, 0.42, 0.4537]], "relaxed_in": "r²SCAN", "starting_structure": "a measured one from the Crystallography Open Database"}, "values": {"host_band_gap_eV": 4.36, "stable_charges": [1, 0, -1], "transition_levels": [{"charges": "+1/0", "above_valence_band_eV": 4.05, "below_conduction_band_eV": 0.3}, {"charges": "0/-1", "above_valence_band_eV": 4.22, "below_conduction_band_eV": 0.13}]}, "ground_state": {"method": "r²SCAN", "program": "our DFT code", "energy_above_hull_meV_per_atom": 0, "magnetic_order": "none"}, "notes_on_the_results": {"notes": ["Charges from +1 to −1 were calculated, in a supercell of 72 atoms whose images lie 10.5 Å apart. There, at one mean-value k-point, away from Γ, VASP relaxed 13 defect structures with PBEsol, and then, with r²SCAN, the best at each charge that the defect held. A relaxation stops, often at its first step in the second functional, once it is predicted to gain under 4 meV more in the first or 8 meV in the second, and that gain is counted. One that runs out of steps may have up to 50 meV left. The size correction (after Kumagai and Oba) uses a static permittivity of 12.6 to 15.0 by axis. Of three sites it is on the one that is lowest at a charge of +1, by 0.01 and 0.29 eV in PBEsol. Its other charges were started only there, and on another site its levels may differ.", "VASP then ran DD-RSH-CAM on three of the defect's structures and on the perfect cell, with the atoms held. Those are the states that were stable in r²SCAN or might become so, and the hybrid hasn't tested any other charge. The valence-band top is the perfect cell's highest level, moved by r²SCAN's step from its k-point to the true top, and the gap of 4.4 eV is DD-RSH-CAM's by our DFT code. DD-RSH-CAM's share of exact exchange falls from 100% at short range to 22% at long range, which is the inverse of the crystal's electronic permittivity, and is half way between at 0.4 Å.", "As the Fermi level rises through the gap, the defect's charge goes from +1 to 0, then −1. (+1/0) lies 4.05 eV above the valence-band top and 0.30 eV below the conduction-band bottom. (0/−1) lies 4.22 eV above the valence-band top and 0.13 eV below the conduction-band bottom.", "Counting from the valence-band top, the study from r²SCAN's energies, in HSE06's gap of 3.7 eV, has (+1/0) at 3.53 eV. That puts (+1/0) 0.17 eV below HSE06's conduction-band bottom.", "At a charge of +1, it has 4 N at 1.89 to 1.95 Å, where Mg had 4 N at 2.06 to 2.14 Å. At a charge of 0, with one unpaired electron and 56% of the atoms' spin on four N, it has 4 N at 1.86 to 1.95 Å, where Mg had 4 N at 2.06 to 2.14 Å. At a charge of −1, it has 4 N at 1.85 to 1.95 Å, where Mg had 4 N at 2.06 to 2.14 Å.", "The charge 0 is stable by only 0.08 eV, which is within this method's error, so it may not be stable at all."]}, "run_times": {"this_property": ["Our DFT code, r²SCAN DFPT permittivity and Born charges with their ground state (72 atoms, 16 k-points, further k-points of its own for the field's response): 48 s on 16 vCPUs (AMD EPYC).", "Our DFT code, RPA@r²SCAN dielectric matrix at one q-point with its ground state (72 atoms, 1 k-point, 3,621 empty bands, 100 eV screening cutoff): 4.5 min on 16 vCPUs (AMD EPYC).", "Our DFT code, DD-RSH-CAM single point (72 atoms, 2×2×2 k-mesh): 3.9 min on 32 vCPUs (AMD EPYC).", "Our DFT code, DD-RSH-CAM's screened stand-in single point with band energies (72 atoms, 2×2×2 k-mesh, bands at 1 k-point): 3.5 min on 32 vCPUs (AMD EPYC).", "Our DFT code, r²SCAN single point (72 atoms, 16 k-points): 9 s on 16 vCPUs (AMD EPYC).", "Our DFT code, HSE06 single point with band energies (72 atoms, 2×2×2 k-mesh, bands at 1 k-point): 2.9 min on 32 vCPUs (AMD EPYC).", "Our DFT code, r²SCAN single point with band energies (72 atoms, 3×3×3 k-mesh, bands at 4 k-points): 15 s on 16 vCPUs (AMD EPYC).", "Our DFT code, r²SCAN DFPT Γ-point phonons, permittivity and Born charges with their ground state (72 atoms, 16 k-points, further k-points of its own for the field's response): 6.1 min on 16 vCPUs (AMD EPYC).", "pydefect, finite-size charge corrections, 15 runs: 2 s each on 4 vCPUs, summing to 30 s.", "Its runs, timed or not, include those on the perfect crystal, and the semilocal search for the defect's structures."]}}